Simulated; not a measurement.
{"formula": "Ba2Ta2S7", "space_group": "C2/m", "property": "band gap under pressure", "method": {"name": "r²SCAN+rVV10, from cells of slightly less and more volume with the shape and atoms relaxed, at 0 K", "program": "dft", "known_error": "In our tests of r²SCAN on nine mostly stiff crystals without moments, the gap's dE/d ln V was on average 1.0 eV from the measured one and its dE/dP 7 meV per GPa, though a soft crystal's error per GPa can be many times that."}, "notes": ["The slopes leave out spin–orbit coupling, which can change them.", "The remaining notes are on the crystal's structure and ground state.", "The gap in r²SCAN+rVV10 is typically 20 to 30% too narrow, by our tests."], "caution": "Some of these results are doubtful; see the notes after them.", "values": {"gap_slope_with_pressure_meV_per_GPa": -173, "gap_slope_with_log_volume_eV": 2.6, "least_direct_gap_slope_with_log_volume_eV": 2.61, "hydrostatic_bulk_modulus_GPa": 15.1}, "structure": {"cell": {"a": 9.926, "b": 11.473, "c": 6.302, "beta": 100}, "sites": [["Ba", "4g", 0, 0.2756, 0], ["Ta", "4i", 0.2277, 0, 0.4418], ["S", "2c", 0, 0, 0.5], ["S", "4i", 0.3703, 0, 0.7576], ["S", "8j", 0.2348, 0.3398, 0.7443]], "relaxed_in": "r²SCAN+rVV10", "starting_structure": "a calculated one from the Alexandria database"}, "ground_state": {"method": "r²SCAN+rVV10", "program": "dft", "energy_above_hull_meV_per_atom": 178, "band_gap_eV": 2.17, "band_gap_with_spin_orbit_eV": 2.13, "magnetic_order": "none"}, "notes_on_the_results": {"notes": ["With 2% less and more volume (steps of 0.02 in ln V), and the shape and atoms relaxed, the pressure changes by +0.31 and −0.29 GPa, which is a bulk modulus of 15.1 GPa. Each 1% of volume changes a by 0.04%, b by 0.78% and c by 0.21%, and the angles too.", "The r²SCAN+rVV10 gap changes by −53 meV when squeezed and by +51 meV when stretched, so dE/d ln V is 2.60 eV and dE/dP is −172.6 meV per GPa.", "The least direct gap changes by −53 meV when squeezed and by +52 meV when stretched, so its dE/d ln V is 2.61 eV and its dE/dP is −173.5 meV per GPa.", "Its elastic constants didn't settle whether the structure is mechanically stable, and these results are for it with its symmetry kept."]}, "run_times": {"this_property": ["r²SCAN+rVV10 relaxation in a fixed cell, 9 runs (11 atoms, 120 k-points): from 8 s (1 step) to 21 s (5 steps) on 16 vCPUs, summing to 2.5 min.", "r²SCAN+rVV10 single point with band energies, 3 runs (11 atoms): from 4 s (24 k-points, bands at 50 k-points) to 8 s (30 k-points, bands at 48 k-points) on 16 vCPUs, summing to 19 s.", "Together these used 44 vCPU-minutes."]}}